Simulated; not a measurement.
{"formula": "BaV13O18", "space_group": "P1", "property": "a calculation that gave no result", "of": {"calculation": "small strains"}, "method": {"name": "small strains, for the crystal as relaxed in r²SCAN+U (U = 1 eV on V)", "program": "The DFT code for the ground state"}, "notes": ["The remaining notes are on the crystal's structure and ground state.", "In our tests on oxides, the gap in r²SCAN with a U missed measured ones by 0.5 eV on average, and was about as often too wide as too narrow.", "r²SCAN+U can choose the wrong magnetic order, or give one to a crystal that really has none.", "With a U, an order of the d orbitals can distort a crystal far more than it really does."], "caution": "The crystal's structure or ground state is in some doubt; see the notes after the results.", "structure": {"cell": {"a": 7.205, "b": 7.786, "c": 7.819, "alpha": 110.62, "beta": 107.99, "gamma": 107.72}, "sites": [["Ba", "1a", 0, 0, 0], ["V", "1a", 0.0744, 0.5134, 0.1891], ["V", "1a", 0.1263, 0.19, 0.6779], ["V", "1a", 0.2405, 0.5766, 0.6335], ["V", "1a", 0.3342, 0.9506, 0.573], ["V", "1a", 0.4002, 0.6309, 0.0528], ["V", "1a", 0.4379, 0.3215, 0.5112], ["V", "1a", 0.4988, 0.0067, 0.9941], ["V", "1a", 0.5608, 0.6785, 0.4842], ["V", "1a", 0.6001, 0.3535, 0.9405], ["V", "1a", 0.6676, 0.0575, 0.4292], ["V", "1a", 0.7667, 0.4245, 0.3627], ["V", "1a", 0.8732, 0.802, 0.3085], ["V", "1a", 0.9227, 0.4863, 0.8046], ["O", "1a", 0.0508, 0.669, 0.4512], ["O", "1a", 0.114, 0.3774, 0.9379], ["O", "1a", 0.1626, 0.0625, 0.4214], ["O", "1a", 0.2259, 0.7314, 0.8948], ["O", "1a", 0.2605, 0.4352, 0.3748], ["O", "1a", 0.3096, 0.0967, 0.835], ["O", "1a", 0.3832, 0.7844, 0.3257], ["O", "1a", 0.4084, 0.4561, 0.7835], ["O", "1a", 0.499, 0.8293, 0.7221], ["O", "1a", 0.5027, 0.1727, 0.2737], ["O", "1a", 0.5881, 0.5374, 0.2092], ["O", "1a", 0.6195, 0.2157, 0.667], ["O", "1a", 0.665, 0.8994, 0.1631], ["O", "1a", 0.742, 0.5654, 0.6185], ["O", "1a", 0.7855, 0.2624, 0.1064], ["O", "1a", 0.8269, 0.9375, 0.566], ["O", "1a", 0.8819, 0.6208, 0.0478], ["O", "1a", 0.9561, 0.3322, 0.5469]], "relaxed_in": "r²SCAN+U (U = 1 eV on V)", "starting_structure": "a measured one from the Crystallography Open Database"}, "ground_state": {"method": "r²SCAN+U", "program": "dft", "energy_above_hull_meV_per_atom": 2, "magnetic_order": "ferrimagnetic", "kind_of_order_is_decided_in_this_method": false}, "notes_on_the_results": {"notes": ["A strained cell's calculation didn't finish.", "The remaining notes are on the crystal's structure and ground state.", "Its volume ends 7% larger than in the measured structure from which it began, which is beyond the usual error.", "The crystal's relaxation began in space group R-3 with 32 atoms in the primitive cell, and didn't keep that symmetry.", "The magnetic order is undecided, since the runs disagree on how the lowest states rank."]}, "run_times": {"this_calculation": ["r²SCAN+U relaxation in a fixed cell for the elastic constants (32 atoms, 180 k-points, spin-polarised, 7 steps): 55 min on 16 vCPUs (AMD EPYC).", "r²SCAN+U relaxation in a fixed cell for the elastic constants, with its SCF unconverged (32 atoms, 180 k-points, spin-polarised, 8 steps): 38 min on 16 vCPUs (AMD EPYC).", "r²SCAN+U relaxation in a fixed cell for the elastic constants, unfinished (32 atoms, 180 k-points, spin-polarised): 5.0 h on 32 vCPUs (AMD EPYC).", "Together these used 185 vCPU-hours."]}}